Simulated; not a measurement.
{"formula": "TaV2Rh", "space_group": "Ama2", "property": "relaxed structure and formation energy", "method": {"name": "r²SCAN", "program": "dft", "known_error": "On alloys and other crystals with few anions or none in our tests, it missed measured formation enthalpies by 0.05 eV per atom and volumes by 1.5% on average. Its competing phases and elements may have used any of our builds. Put on one zero, their energies agreed within 0.13 meV per atom in nine of ten, but about one magnetic run in fifty ended in another state."}, "notes": ["A learned potential took the relaxation's first steps, and DFT finished it. No distortion of lower symmetry was looked for, except any that an order of spins or orbitals brings, so the crystal may be unstable against one.", "The values with spin–orbit coupling rest on a further run, with no atom moved. All the others leave it out.", "The hull is built from a list of measured and predicted phases of these elements, in the same method. Most of those were relaxed by a learned potential and then loosely by DFT, which in a few left the potential's cell as it was.", "In our tests the cohesive energies of 22 transition metals missed by 0.4 eV per atom on average, and a compound carries its elements' errors in proportion.", "The states at the Fermi level are averaged over about 0.1 eV.", "A label such as V1 counts that element's sites, in the structure's order.", "The formation energy is relative to bcc Ta, bcc V and fcc Rh.", "Our list of phases has no other structure of this formula, so none was compared."], "values": {"formation_energy_eV_per_atom": -0.329, "energy_above_hull_meV_per_atom": 38, "cohesive_energy_eV_per_atom": 6.01, "band_gap_eV": 0.0, "states_at_fermi_level_per_eV_per_atom": 0.51, "unenhanced_sommerfeld_coefficient_mJ_per_K2_per_mol_of_atoms": 1.2, "density_g_per_cm3": 10.94, "volume_Å3_per_atom": 14.64, "magnetic_order": "none", "formation_energy_with_spin_orbit_eV_per_atom": -0.333, "band_gap_with_spin_orbit_eV": 0.0, "states_at_fermi_level_with_spin_orbit_per_eV_per_atom": 0.52, "dimensions_of_bonding": 3, "is_polar": true, "nearest_neighbours_Å": {"V–V": 2.43, "Ta–V": 2.45, "V–Rh": 2.7}, "neighbours": {"Ta": "8 V (2 at 2.45 to 2.46 and 6 at 2.97 to 3.02 Å), 4 Rh (2 at 2.72, 1 at 2.73 and 1 at 2.79 Å) and 2 Ta at 3.02 Å", "V1": "6 V (2 at 2.43, 2 at 2.97 and 2 at 3.03 Å), 4 Rh (2 at 2.71 and 2 at 2.76 Å) and 4 Ta (2 at 2.97 and 2 at 3.02 Å)", "V2": "4 Ta (1 at 2.45, 1 at 2.46 and 2 at 2.99 Å), 4 Rh (1 at 2.70, 2 at 2.72 and 1 at 2.76 Å) and 6 V (2 at 2.96, 2 at 2.97 and 2 at 3.03 Å)", "Rh": "8 V at 2.70 to 2.76 Å and 4 Ta (2 at 2.72, 1 at 2.73 and 1 at 2.79 Å) [icosahedron]"}, "lowest_mixture_of_other_formulas": [{"formula": "Ta2V3Rh", "space_group": "P6_3/mmc", "share_of_atoms": 0.625, "formation_energy_eV_per_atom": -0.314, "structure_is_by_analogy": true}, {"formula": "V3Rh", "space_group": "Pm-3n", "share_of_atoms": 0.25, "formation_energy_eV_per_atom": -0.365, "structure_is_from": "the Materials Project"}, {"formula": "TaRh2", "space_group": "I4_1/amd", "share_of_atoms": 0.125, "formation_energy_eV_per_atom": -0.633, "structure_is_from": "our own calculations"}], "energy_above_that_mixture_meV_per_atom": 38}, "structure": {"cell": {"a": 4.86, "b": 6.95, "c": 6.932}, "sites": [["Ta", "4b", 0.25, 0.1289, 0], ["V", "4a", 0, 0, 0.3777], ["V", "4b", 0.25, 0.3785, 0.2488], ["Rh", "4b", 0.25, 0.2472, 0.6246]], "relaxed_in": "r²SCAN", "before_relaxation": {"source": "a calculated one from the Open Quantum Materials Database", "space_group": "Ama2", "cell": {"a": 4.868, "b": 6.974, "c": 6.956}, "sites": [["Ta", "4b", 0.25, 0.1286, 0], ["V", "4a", 0, 0, 0.3782], ["V", "4b", 0.25, 0.3785, 0.2485], ["Rh", "4b", 0.25, 0.2464, 0.6245]]}}, "notes_on_the_results": {"notes": ["No lower state came from starting with parallel or opposed spins."]}, "run_times": {"relaxation_and_ground_state": ["The learned potential PET-OMat, first guess at the structure, which DFT may not use (8 atoms): 11 s on 4 vCPUs (Intel Xeon).", "r²SCAN single point, 10 runs (8 atoms): from 10 s (288 k-points, light settings) to 29 s (250 k-points, spin-polarised, light settings) on 4 vCPUs, summing to 3.1 min.", "r²SCAN single point, 8 runs (spin-polarised, light settings): from 16 s to 26 s (both of those: 16 atoms, 144 k-points) on 16 vCPUs (AMD EPYC), summing to 2.8 min.", "r²SCAN relaxation (8 atoms, 320 k-points, 6 steps): 13 s on 16 vCPUs (AMD EPYC).", "r²SCAN single point with band energies (8 atoms, 360 k-points, bands at 301 k-points): 13 s on 16 vCPUs (AMD EPYC).", "r²SCAN single point with density of states (8 atoms, 216 k-points, 1,728-point k-mesh for the density of states): 12 s on 16 vCPUs (AMD EPYC).", "r²SCAN+SOC single point with density of states (8 atoms, 216 k-points, 1,728-point k-mesh for the density of states): 39 s on 16 vCPUs (AMD EPYC).", "Together these used 79 vCPU-minutes."]}}